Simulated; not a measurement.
{"material": "TiAl(101) on Zr-ended SrZrO₃(010) (orthorhombic perovskite structure)", "family": "metal films on oxides and halides", "design": {"metal": "TiAl(101)", "substrate": "SrZrO3(010):Zr"}, "interface": "TiAl(101) on Zr-ended SrZrO₃(010) (orthorhombic perovskite structure)", "metal_structure": "L1₀", "model": "A clean film on a clean face, at 0 K. It is strained to a common cell with at least six of its atoms to a layer, and never to a smaller one or a multiple of that, even where the two lattices match, so it usually meets the face at many different sites. The work of adhesion is the work to part them, or twice the metal's surface energy if that is less. The contact angle follows from it by the Young–Dupré equation.", "method": "r²SCAN+rVV10 with PAW at 450 eV, in the DFT code. The learned potential PET-MAD searched for the face's reconstruction and the film's placing, and DFT relaxed the lowest that it found, with the ceramic's lower half held and the film's outer layers rigid. There is no dipole correction. Each material's crystal and surface energy, and an insulator's band edges, were calculated once beforehand, and aren't among this design's timed runs.", "check_against_measurements": {"summary": "The work of adhesion was compared with published wetting, mostly read at second hand (Harding 1970, Ogino 1973, Li 1992, Gladkikh 2015, and others). Nearly all is of liquid drops, whose works were divided by 0.78, the median ratio of the liquids' measured tensions to the calculated surface energies. On 46 pairs, changes were 0.73 J/m² off, against 0.84 for predicting none, but changes of substrate alone were no better than predicting none, and Fe, Co and Ni on silica came out about 1 J/m² too low. So the least change is supported only for a change of metal. A single contact angle, fitted to all pairs, does better, at 0.60. Pairs that reacted in the laboratory were left out, though some are allowed here, such as Ti on MgO. The angle was not scored, and the height and the barrier are unchecked. Three pairs that were found later, on Y₂O₃ and BaTiO₃, were missed by 0.4 to 0.6 J/m², and leave those figures nearly as they are. Only 16 of the listed crystals were compared, so the rest are unchecked, as are films of Sb, Bi and compounds.", "properties": {"work of adhesion": {"bar": "missed, with an error in a change of 0.73 J/m² where at most 0.45 was allowed, and 73% of signs right where 80% were needed", "least_change_taken_as_resolved": "0.8 J/m²"}}, "failed": {"a work of adhesion's change between two substrates": "an error in a change of 0.68 J/m², against a bar of 0.45 and 0.60 for predicting no change"}}, "known_limit": "The work to part is the strained film's, while the metal's surface energy is the unstrained one. The contact angle, the cap on the work of adhesion and any interface energy therefore mix the two, and may be biased where the strain changes the film's area by over 5%, as it does in this cell. The size of that bias wasn't calculated.", "warnings": ["This face's ending names its highest atoms, or an ionic crystal's highest cation, which needn't make up its whole outer plane.", "The film is perfectly ordered, and none of its elements is let gather at a face. Its contact angle is only formal."], "work_of_adhesion_J_per_m2": 1.57, "work_to_part_J_per_m2": 1.57, "work_to_part_before_sides_relax_J_per_m2": 2.92, "work_to_part_by_PET_MAD_J_per_m2": 1.28, "given_back_as_sides_relax_J_per_m2": {"film": 0.5, "ceramic": 0.85}, "contact_angle_degrees": 103, "metal_surface_energy_J_per_m2": 2.05, "ceramic_surface_energy_mean_of_both_faces_J_per_m2": 1.45, "first_layer_above_highest_ceramic_atom_angstrom": 2.0, "first_layer_to_nearest_ceramic_atom": {"Al–Sr": {"least_angstrom": 4.53, "mean_angstrom": 4.94, "film_atoms": 9, "film_atoms_near_the_least": 3, "near_means_within_angstrom": 0.35}, "Al–O": {"least_angstrom": 1.92, "mean_angstrom": 3.0, "film_atoms": 9, "film_atoms_near_the_least": 2, "near_means_within_angstrom": 0.35}, "Al–Zr": {"least_angstrom": 2.89, "mean_angstrom": 3.12, "film_atoms": 9, "film_atoms_near_the_least": 7, "near_means_within_angstrom": 0.35}, "Ti–Sr": {"least_angstrom": 4.31, "mean_angstrom": 4.66, "film_atoms": 9, "film_atoms_near_the_least": 5, "near_means_within_angstrom": 0.35}, "Ti–O": {"least_angstrom": 1.93, "mean_angstrom": 2.18, "film_atoms": 9, "film_atoms_near_the_least": 8, "near_means_within_angstrom": 0.35}, "Ti–Zr": {"least_angstrom": 2.84, "mean_angstrom": 3.04, "film_atoms": 9, "film_atoms_near_the_least": 9, "near_means_within_angstrom": 0.35}}, "in_the_top_angstrom_of_a_cell_of_the_bare_face": "4 O and 2 Zr", "area_angstrom2": 134.6, "film_principal_strains": [0.0694, 0.0101], "angle_as_laid_between_film_shortest_in_plane_bond_and_face_shortest_repeat_degrees": 26.8, "k_mesh": [4, 1, 1], "electron_barrier_with_HSE06_edges_eV": 1.21, "ceramic_HSE06_gap_on_its_mesh_eV": 5.34, "barrier_range_over_the_middle_atoms_eV": 1.02, "barrier_definition": "The bulk's HSE06 conduction edge, lined up on the electrostatic potential at the slab's middle atoms, less the slab's r²SCAN+rVV10 Fermi level. The range is the span of those atoms' line-ups. That span is between single sites of a thin, relaxed slab, and isn't the mean's error. In 173 test designs the innermost atoms alone moved the mean by at most about 0.25 eV.", "bulk_HSE06_and_r2SCAN_edges_seconds_on_16_CPUs": 61, "crystals": ["SrZrO₃ is indexed in Pnma, with a = 5.824 Å, b = 8.187 Å, c = 5.776 Å, as DFT relaxed it. It started from the Crystallography Open Database's entry 1528398, which PET-MAD relaxed first.", "TiAl is indexed in P4/mmm, with a = 2.806 Å, c = 4.057 Å, as DFT relaxed it. It started from the Materials Project's entry mp-1953, which PET-MAD relaxed first."], "structure_relaxed_by_PET_MAD": {"cell_angstrom": [[0.0, 5.824, 0.0], [-23.104, 0.0, 0.0], [0.0, 0.0, 26.542]], "elements": ["Sr", "Sr", "Sr", "Sr", "Sr", "Sr", "Sr", "Sr", "O", "O", "O", "O", "O", "O", "O", "O", "O", "O", "O", "O", "O", "O", "O", "O", "Zr", "Zr", "Zr", "Zr", "Zr", "Zr", "Zr", "Zr", "O", "O", "O", "O", "O", "O", "O", "O", "Sr", "Sr", "Sr", "Sr", "Sr", "Sr", "Sr", "Sr", "O", "O", "O", "O", "O", "O", "O", "O", "O", "O", "O", "O", "O", "O", "O", "O", "Zr", "Zr", "Zr", "Zr", "Zr", "Zr", "Zr", "Zr", "O", "O", "O", "O", "O", "O", "O", "O", "Ti", "Ti", "Ti", "Ti", "Ti", "Ti", "Ti", "Ti", "Ti", "Al", "Al", "Al", "Al", "Al", "Al", "Al", "Al", "Al", "Ti", "Ti", "Ti", "Ti", "Ti", "Ti", "Ti", "Ti", "Ti", "Al", "Al", "Al", "Al", "Al", "Al", "Al", "Al", "Al", "Ti", "Ti", "Ti", "Ti", "Ti", "Ti", "Ti", "Ti", "Ti", "Al", "Al", "Al", "Al", "Al", "Al", "Al", "Al", "Al", "Ti", "Ti", "Ti", "Ti", "Ti", "Ti", "Ti", "Ti", "Ti", "Al", "Al", "Al", "Al", "Al", "Al", "Al", "Al", "Al"], "positions_angstrom": [[-14.341, 0.253, 5.641], [-8.565, 0.253, 5.641], [-2.788, 0.253, 5.641], [-20.117, 0.253, 5.641], [-17.428, 3.165, 5.641], [-11.652, 3.165, 5.641], [-5.876, 3.165, 5.641], [-0.1, 3.165, 5.641], [-14.029, 2.742, 5.5], [-8.253, 2.742, 5.5], [-2.477, 2.742, 5.5], [-19.805, 2.742, 5.5], [-11.963, 5.655, 5.5], [-6.187, 5.655, 5.5], [-0.411, 5.655, 5.5], [-17.739, 5.655, 5.5], [-15.635, 4.632, 7.201], [-9.859, 4.632, 7.201], [-4.083, 4.632, 7.201], [-21.411, 4.632, 7.201], [-16.133, 1.72, 7.201], [-10.357, 1.72, 7.201], [-4.581, 1.72, 7.201], [-21.909, 1.72, 7.201], [-14.446, 2.943, 7.485], [-8.67, 2.943, 7.485], [-2.894, 2.943, 7.485], [-20.223, 2.943, 7.485], [-17.322, 0.031, 7.485], [-11.546, 0.031, 7.485], [-5.77, 0.031, 7.485], [-23.098, 0.031, 7.485], [-13.206, 1.245, 7.846], [-7.43, 1.245, 7.846], [-1.654, 1.245, 7.846], [-18.982, 1.245, 7.846], [-12.786, 4.157, 7.846], [-7.01, 4.157, 7.846], [-1.234, 4.157, 7.846], [-18.562, 4.157, 7.846], [-14.462, 5.644, 9.515], [-8.616, 5.668, 9.684], [-2.909, 5.716, 9.507], [-20.201, 5.685, 9.676], [-11.533, 2.856, 9.668], [-5.67, 2.748, 9.578], [-0.023, 2.968, 9.627], [-17.393, 2.72, 9.563], [-14.9, 3.146, 9.608], [-9.09, 2.88, 9.661], [-3.192, 2.925, 9.579], [-20.513, 3.098, 9.589], [-16.888, 0.244, 9.629], [-11.154, -0.147, 9.647], [-5.468, 0.259, 9.584], [-22.723, -0.275, 9.59], [-12.768, 4.069, 11.864], [-7.08, 4.122, 11.085], [-0.991, 4.093, 11.854], [-18.544, 4.218, 11.072], [-13.169, 1.299, 10.935], [-7.634, 1.014, 11.882], [-1.625, 1.31, 11.089], [-18.845, 1.298, 11.844], [-17.316, 5.683, 11.632], [-11.651, 5.903, 11.65], [-5.703, 5.575, 11.56], [-23.096, 6.058, 11.52], [-14.388, 2.797, 11.574], [-8.632, 2.888, 11.71], [-2.88, 2.858, 11.758], [-20.174, 2.953, 11.681], [-16.064, 1.787, 12.1], [-10.454, 1.744, 11.973], [-4.76, 1.721, 11.937], [-21.799, 1.747, 11.372], [-15.565, 4.691, 12.048], [-9.916, 4.649, 12.049], [-4.038, 4.546, 11.402], [-21.175, 4.875, 12.007], [-15.988, 7.892, 14.014], [-12.798, 9.652, 13.965], [-18.681, 6.923, 13.999], [-21.104, 5.273, 13.862], [-25.953, 8.753, 14.64], [-23.721, 9.891, 13.777], [-28.212, 7.611, 13.822], [-30.764, 6.403, 13.871], [-33.151, 10.522, 13.982], [-13.266, 6.647, 14.188], [-33.658, 7.716, 13.954], [-15.639, 4.938, 13.975], [-18.387, 9.76, 14.226], [-23.452, 6.956, 14.35], [-21.021, 8.26, 14.394], [-25.943, 5.812, 14.275], [-28.364, 10.465, 14.363], [-30.794, 9.195, 14.378], [-14.033, 4.987, 16.346], [-34.513, 6.221, 16.336], [-16.588, 9.415, 16.416], [-19.126, 8.15, 16.505], [-24.244, 5.495, 16.486], [-21.653, 6.777, 16.524], [-26.788, 10.073, 16.625], [-29.274, 8.772, 16.503], [-31.931, 7.551, 16.362], [-13.996, 7.913, 16.387], [-34.474, 9.162, 16.352], [-16.639, 6.484, 16.355], [-19.186, 5.243, 16.385], [-24.114, 8.442, 16.512], [-21.708, 9.756, 16.432], [-26.871, 7.099, 16.503], [-29.39, 5.908, 16.435], [-31.867, 10.477, 16.459], [-14.824, 6.326, 18.734], [-35.361, 7.621, 18.734], [-17.391, 5.032, 18.734], [-19.958, 9.562, 18.734], [-25.092, 6.974, 18.734], [-22.525, 8.268, 18.734], [-27.66, 5.679, 18.734], [-30.227, 10.209, 18.734], [-32.794, 8.915, 18.734], [-14.824, 9.238, 18.734], [-35.361, 10.533, 18.734], [-17.391, 7.944, 18.734], [-19.958, 6.65, 18.734], [-25.092, 9.886, 18.734], [-22.525, 5.356, 18.734], [-27.66, 8.591, 18.734], [-30.227, 7.297, 18.734], [-32.794, 6.003, 18.734], [-15.655, 7.792, 21.042], [-13.088, 9.087, 21.042], [-18.222, 6.498, 21.042], [-20.789, 5.204, 21.042], [-25.923, 8.44, 21.042], [-23.356, 9.734, 21.042], [-28.49, 7.145, 21.042], [-31.058, 5.851, 21.042], [-33.625, 10.381, 21.042], [-13.088, 6.174, 21.042], [-33.625, 7.469, 21.042], [-15.655, 4.88, 21.042], [-18.222, 9.41, 21.042], [-23.356, 6.822, 21.042], [-20.789, 8.116, 21.042], [-25.923, 5.527, 21.042], [-28.49, 10.057, 21.042], [-31.058, 8.763, 21.042]]}, "structure_relaxed_by_DFT": {"cell_angstrom": [[0.0, 5.824, 0.0], [-23.104, 0.0, 0.0], [0.0, 0.0, 26.542]], "elements": ["Sr", "Sr", "Sr", "Sr", "Sr", "Sr", "Sr", "Sr", "O", "O", "O", "O", "O", "O", "O", "O", "O", "O", "O", "O", "O", "O", "O", "O", "Zr", "Zr", "Zr", "Zr", "Zr", "Zr", "Zr", "Zr", "O", "O", "O", "O", "O", "O", "O", "O", "Sr", "Sr", "Sr", "Sr", "Sr", "Sr", "Sr", "Sr", "O", "O", "O", "O", "O", "O", "O", "O", "O", "O", "O", "O", "O", "O", "O", "O", "Zr", "Zr", "Zr", "Zr", "Zr", "Zr", "Zr", "Zr", "O", "O", "O", "O", "O", "O", "O", "O", "Ti", "Ti", "Ti", "Ti", "Ti", "Ti", "Ti", "Ti", "Ti", "Al", "Al", "Al", "Al", "Al", "Al", "Al", "Al", "Al", "Ti", "Ti", "Ti", "Ti", "Ti", "Ti", "Ti", "Ti", "Ti", "Al", "Al", "Al", "Al", "Al", "Al", "Al", "Al", "Al", "Ti", "Ti", "Ti", "Ti", "Ti", "Ti", "Ti", "Ti", "Ti", "Al", "Al", "Al", "Al", "Al", "Al", "Al", "Al", "Al", "Ti", "Ti", "Ti", "Ti", "Ti", "Ti", "Ti", "Ti", "Ti", "Al", "Al", "Al", "Al", "Al", "Al", "Al", "Al", "Al"], "positions_angstrom": [[-14.341, 0.253, 5.641], [-8.565, 0.253, 5.641], [-2.788, 0.253, 5.641], [-20.117, 0.253, 5.641], [-17.428, 3.165, 5.641], [-11.652, 3.165, 5.641], [-5.876, 3.165, 5.641], [-0.1, 3.165, 5.641], [-14.029, 2.742, 5.5], [-8.253, 2.742, 5.5], [-2.477, 2.742, 5.5], [-19.805, 2.742, 5.5], [-11.963, 5.655, 5.5], [-6.187, 5.655, 5.5], [-0.411, 5.655, 5.5], [-17.739, 5.655, 5.5], [-15.635, 4.632, 7.201], [-9.859, 4.632, 7.201], [-4.083, 4.632, 7.201], [-21.411, 4.632, 7.201], [-16.133, 1.72, 7.201], [-10.357, 1.72, 7.201], [-4.581, 1.72, 7.201], [-21.909, 1.72, 7.201], [-14.446, 2.943, 7.485], [-8.67, 2.943, 7.485], [-2.894, 2.943, 7.485], [-20.223, 2.943, 7.485], [-17.322, 0.031, 7.485], [-11.546, 0.031, 7.485], [-5.77, 0.031, 7.485], [-23.098, 0.031, 7.485], [-13.206, 1.245, 7.846], [-7.43, 1.245, 7.846], [-1.654, 1.245, 7.846], [-18.982, 1.245, 7.846], [-12.786, 4.157, 7.846], [-7.01, 4.157, 7.846], [-1.234, 4.157, 7.846], [-18.562, 4.157, 7.846], [-14.449, 5.646, 9.511], [-8.632, 5.704, 9.656], [-2.883, 5.681, 9.529], [-20.214, 5.7, 9.66], [-11.556, 2.874, 9.649], [-5.632, 2.766, 9.581], [-0.036, 2.965, 9.628], [-17.401, 2.722, 9.544], [-14.899, 3.147, 9.605], [-9.124, 2.829, 9.647], [-3.177, 2.945, 9.57], [-20.528, 3.083, 9.572], [-16.865, 0.247, 9.615], [-11.159, -0.156, 9.645], [-5.456, 0.28, 9.569], [-22.728, -0.291, 9.57], [-12.818, 4.117, 11.88], [-7.116, 4.148, 11.006], [-1.031, 4.147, 11.837], [-18.566, 4.25, 10.986], [-13.145, 1.32, 10.896], [-7.636, 1.056, 11.91], [-1.601, 1.327, 11.058], [-18.816, 1.335, 11.8], [-17.322, 5.688, 11.606], [-11.644, 5.912, 11.667], [-5.72, 5.597, 11.524], [-23.079, 6.049, 11.5], [-14.4, 2.785, 11.566], [-8.632, 2.915, 11.669], [-2.879, 2.837, 11.776], [-20.163, 2.975, 11.658], [-16.024, 1.724, 12.106], [-10.436, 1.726, 12.039], [-4.732, 1.658, 11.936], [-21.778, 1.727, 11.36], [-15.617, 4.647, 12.035], [-9.936, 4.616, 12.029], [-4.116, 4.49, 11.395], [-21.205, 4.844, 11.995], [-15.93, 7.811, 14.025], [-12.782, 9.675, 13.924], [-18.642, 6.857, 14.0], [-21.12, 5.286, 13.867], [-25.904, 8.671, 14.615], [-23.674, 9.884, 13.759], [-28.162, 7.491, 13.867], [-30.707, 6.336, 13.875], [-33.175, 10.524, 13.99], [-13.212, 6.696, 14.214], [-33.675, 7.744, 13.964], [-15.653, 4.871, 13.943], [-18.391, 9.717, 14.224], [-23.461, 6.988, 14.315], [-21.0, 8.252, 14.366], [-25.926, 5.766, 14.291], [-28.316, 10.38, 14.32], [-30.794, 9.227, 14.359], [-14.064, 5.028, 16.3], [-34.502, 6.204, 16.329], [-16.604, 9.439, 16.382], [-19.129, 8.142, 16.498], [-24.234, 5.504, 16.459], [-21.642, 6.774, 16.507], [-26.777, 10.068, 16.606], [-29.263, 8.732, 16.455], [-31.936, 7.55, 16.295], [-14.009, 7.931, 16.385], [-34.468, 9.14, 16.339], [-16.63, 6.487, 16.367], [-19.17, 5.234, 16.381], [-24.108, 8.427, 16.509], [-21.699, 9.731, 16.41], [-26.837, 7.09, 16.51], [-29.368, 5.861, 16.403], [-31.874, 10.459, 16.444], [-14.83, 6.313, 18.698], [-35.367, 7.607, 18.698], [-17.397, 5.018, 18.698], [-19.964, 9.548, 18.698], [-25.098, 6.96, 18.698], [-22.531, 8.254, 18.698], [-27.665, 5.666, 18.698], [-30.232, 10.196, 18.698], [-32.8, 8.901, 18.698], [-14.83, 9.225, 18.698], [-35.367, 10.519, 18.698], [-17.397, 7.93, 18.698], [-19.964, 6.636, 18.698], [-25.098, 9.872, 18.698], [-22.531, 5.342, 18.698], [-27.665, 8.578, 18.698], [-30.232, 7.283, 18.698], [-32.8, 5.989, 18.698], [-15.66, 7.779, 21.006], [-13.093, 9.073, 21.006], [-18.228, 6.484, 21.006], [-20.795, 5.19, 21.006], [-25.929, 8.426, 21.006], [-23.362, 9.72, 21.006], [-28.496, 7.132, 21.006], [-31.063, 5.837, 21.006], [-33.63, 10.367, 21.006], [-13.093, 6.161, 21.006], [-33.63, 7.455, 21.006], [-15.66, 4.866, 21.006], [-18.228, 9.396, 21.006], [-23.362, 6.808, 21.006], [-20.795, 8.102, 21.006], [-25.929, 5.514, 21.006], [-28.496, 10.044, 21.006], [-31.063, 8.749, 21.006]]}, "notes_on_the_results": {"warnings": ["The ceramic's top, from which the height is taken, is at its highest O, and 0.22 Å above the bare face's. Of the atoms in its outer 1 Å, 9 of 16 O have risen by 0.11 to 0.61 Å, 4 of 8 Zr have risen by 0.13 to 0.24 Å and 6 of 16 O have sunk by 0.25 to 0.43 Å. The rest have kept their heights within 0.1 Å."]}, "run_times": ["search of a film's placings with PET-MAD (152 atoms): 182 s on 16 vCPUs (AMD EPYC).", "r²SCAN+rVV10 relaxation of a slab, 5 runs (72 to 152 atoms): 45 to 569 s each on 16 vCPUs (AMD EPYC, Intel Xeon).", "r²SCAN+rVV10 levels of a slab (152 atoms): 70 s on 16 vCPUs (AMD EPYC)."]}